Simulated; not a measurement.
{"formula": "Y2Rh4Cu2B", "space_group": "I4/mmm", "property": "orbital make-up of the electronic states", "method": {"name": "r²SCAN, with Löwdin's projections of the states", "program": "our DFT code", "known_error": "In our tests on 61 crystals, our DFT code and VASP agreed within 0.05 eV on a centre and 1 point on a share nine times in ten, but another choice of orbitals often changes a share by 10 to 60% of itself, and typically moves a centre by 0.1 eV, or by 0.3 for an early metal's d and 0.7 for a metal's p."}, "notes": ["Our DFT code projects the states on free atoms' orbitals, made orthogonal by Löwdin's method, and our own script averages over energy, so counts and shares are approximate.", "A shell's centre is the mean energy of the middle 80% of its filled states, over all its element's atoms, and its marks are the means around their 10% and 90% points. Its count includes its share of the bonds, so a formally empty shell has one too.", "Energies are from the Fermi level, and states are counted down to −12 eV, or −17 for Y 4d and B 2p. A shell may have gaps between its marks, so its centre is a mean and needn't be a level. Weight in a distant band can pull a mark far out, and the centre too.", "Densities of states are of both spins, and are converged to about 5%, except beside narrow peaks and in dips. Those at the Fermi level are averaged over about 0.1 eV, so beside a steep edge they take in its tail.", "The rest of the states lies in shells that aren't named, such as most elements' outer s, or in no orbital, as between the atoms. Most metals' empty p shells aren't projected on, so their neighbours' counts and shares take in part of that weight.", "The d shell of Y is wide enough to take in part of the neighbours' states, so its weight in the filled states and at the Fermi level can be too high."], "structure": {"cell": {"a": 5.851, "c": 7.777}, "sites": [["Y", "4d", 0, 0.5, 0.25], ["Rh", "8h", 0.2523, 0.2523, 0], ["Cu", "4e", 0, 0, 0.2704], ["B", "2a", 0, 0, 0]], "relaxed_in": "r²SCAN", "starting_structure": "a calculated one from the Alexandria database"}, "values": {"filled_shells": {"Y 4d": {"electrons_per_atom": 2.1, "centre_eV": -2.7, "lower_mark_eV": -4.8, "upper_mark_eV": -0.8}, "Rh 4d": {"electrons_per_atom": 8.4, "centre_eV": -2.32, "lower_mark_eV": -4.3, "upper_mark_eV": -0.8}, "Cu 3d": {"electrons_per_atom": 9.7, "centre_eV": -2.98, "lower_mark_eV": -4.0, "upper_mark_eV": -1.7}, "B 2p": {"electrons_per_atom": 2.5, "centre_eV": -4.4, "lower_mark_eV": -5.8, "upper_mark_eV": -1.3}}, "states_at_the_fermi_level_per_eV_per_atom": 0.21, "mean_states_per_eV_per_atom_in_ranges_from_the_fermi_level": {"−1.5 to 0 eV": 0.96, "−0.3 to 0 eV": 0.27, "0 to 0.3 eV": 0.18, "0 to 1.5 eV": 0.24}, "shares_at_the_fermi_level_percent": {"Rh 4d": 50, "Y 4d": 15, "B 2p": 7, "Cu 3d": 3, "the rest": 25}, "states_at_the_fermi_level_per_eV_per_atom_of_its_element": {"Y 4d": 0.15, "Rh 4d": 0.24, "Cu 3d": 0.03, "B 2p": 0.13}}, "ground_state": {"method": "r²SCAN", "program": "our DFT code", "energy_above_hull_meV_per_atom": 0, "magnetic_order": "none"}, "notes_on_the_results": {"notes": ["Within 1.5 eV of the Fermi level the density of states, per eV and atom and averaged over about 0.1 eV, is highest (1.70) at the lower end of that range. Within 1.5 eV of the Fermi level it is lowest (0.12) at +0.45 eV."]}, "run_times": {"this_property": ["Our DFT code, r²SCAN single point with density of states (9 atoms, 9×9×9 k-mesh, 16×16×16 k-mesh for the density of states): 24 s on 16 vCPUs (AMD EPYC)."]}}